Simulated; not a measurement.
{"fragment": "CNH2", "formula": "CH2N", "face": "IrAl(110)", "about": "Part of a network of reactions for the thermal atomic layer deposition of IrAl on itself. The slab was cut from the crystal at rev-vdW-DF2's lattice (a = 3.006 Å), and is 6.5 Å thick, with its lowest 50% of atoms held and Al and Ir outermost. In rev-vdW-DF2 it had the lowest surface energy, by only 1 to 3%, of 8 endings of 5 low-index faces that aren't polar, each in its smallest cell, at chemical potentials midway between those of the film's equilibria with its two neighbouring solids. In rev-vdW-DF2's tests of this slab with Cl, CO and an adatom, a finer k-mesh than the energies' moved an energy of adsorption by up to 0.04 eV (2.2%), a wider cell (where the site was the same) by 0.02 eV (1.0%), and more held layers by 0.08 eV (4.1%), where the percentages are of those energies' mean size.", "method": "Plane-wave PAW DFT. rev-vdW-DF2 made the structures and vibrations, from starts that learned potentials proposed, and r²SCAN+rVV10, optB88-vdW and RPBE are single points on those structures. optB88-vdW is close kin to rev-vdW-DF2, so their agreement shows little, and RPBE has no dispersion, so it binds large fragments too weakly. A star marks what is adsorbed. Each fragment is alone in its cell on a clean face, where a film that grows is crowded and rough. Energies are electronic, with no zero-point energy unless they say so. The slab is Al32Ir32, with its lowest 32 atoms held, in a cell of 1.02 nm² by 22.5 Å, with a dipole correction. Its k-mesh is 2×2 shifted for structures and 3×3 for energies, which are extrapolated from a Gaussian smearing of 0.2 eV. Each energy had a search for lower electronic states. rev-vdW-DF2's also tested for a magnet, and the other methods have spin only where it found one. Free molecules and solids were relaxed in rev-vdW-DF2 too, in cells and meshes of their own, and each method has one cutoff for them and the slab. Atoms count as bonded within 1.22 times the sum of their covalent radii plus 0.1 Å, and hollows of different stacking aren't told apart. Wavenumbers are with the slab held still, so by the reduced mass the stretch of a bond to one of its atoms is too low, by up to about half where that atom is much the lighter.", "search": "The learned potential PET-MAD relaxed 40 starts, which were made by docking it at random sites. It then tried 16 changes to the lowest. Another learned potential relaxed 96 more starts. DFT relaxed 2 of the proposed structures.", "known_errors": ["Against 9 binding energies of H, O and small molecules on Ru, Rh and Ir, derived from measurements, the mean absolute error was 0.33 eV (29% of the mean size) in rev-vdW-DF2, 0.49 (43%) in r²SCAN+rVV10, 0.33 (29%) in optB88-vdW and 0.29 (25%) in RPBE. In rev-vdW-DF2, all of them were too strong. RPBE's error is mostly that of NH₃ and two alkanes, which it binds too weakly or not at all. In rev-vdW-DF2, 7 differences between them of over 0.2 eV (0.61 on average) were 25% off, and 100% had the right sign. So rev-vdW-DF2 missed our pass mark (0.2 eV and 25%, with differences under 50% off and 85% right in sign). Trends between faces are barely tested. No measured case had a halogen, a precursor or a large ligand, or was on Mo or a compound.", "A random 75 early fragments were searched again, about three times as hard and from another seed. In rev-vdW-DF2 that found a state over 0.1 eV lower (3% of a mean formation energy) in 6 of them, by at most 0.8 eV. The larger ones among them had had about 50 to 65 starts on PET-MAD, where later ones have 112."], "formation_energy_eV": {"reaction": "CH4(g) + NH3(g) → CNH2* + 2.5 H2(g)", "rev-vdW-DF2": 0.99, "r²SCAN+rVV10": 1.07, "optB88-vdW": 1.08, "RPBE": 1.57, "range": "0.58 eV, 49% of their mean size (0.09 eV without RPBE)", "signs": "agree"}, "in_rev-vdW-DF2": {"bonded": "C to 2 Ir", "bonds_to_the_slab_Å": {"C1–Ir(s)": [2.0, 2.0]}, "own_bonds_Å": {"C1–N2": 1.32, "N2–H3": 1.02, "N2–H4": 1.02}, "bader_charge_e": -0.19, "bader_charges_e": {"C1": 0.15, "N2": -1.16, "H3": 0.41, "H4": 0.41}, "work_function_eV": {"clean": 5.22, "with_it": 4.26}, "d_band_centre_of_the_bonded_atoms_when_clean_eV": -1.69, "largest_move_of_a_slab_atom_Å": 0.18, "wavenumbers_cm-1": "66 190 326 429 467 475 514 1096 1394 1562 3392 3509", "structure_Å": "C1 0.00 0.00 1.32; N2 0.00 0.00 2.65; H3 -0.51 -0.71 3.17; H4 0.50 0.71 3.17; Ir(s) 0.81 1.14 -0.10; Ir(s) -0.81 -1.14 -0.10"}, "run_times": ["a search for a fragment's poses with the learned potential PET-MAD (68 atoms): 74 s on 16 vCPUs (AMD EPYC).", "relaxations with a learned potential, and not DFT (68 atoms): 11 s on one shared H100.", "rev-vdW-DF2 relaxation of a slab, 3 runs (64 to 68 atoms): 18 to 208 s each on 16 vCPUs (AMD EPYC, Intel Xeon).", "rev-vdW-DF2 single point on a slab, with a search for lower electronic states, 3 runs (64 to 68 atoms): 18 to 173 s each on 16 vCPUs (AMD EPYC).", "r²SCAN+rVV10 single point on a slab, with a search for lower electronic states, 2 runs (64 to 68 atoms): 67 to 88 s each on 16 vCPUs (AMD EPYC).", "optB88-vdW single point on a slab, with a search for lower electronic states, 2 runs (64 to 68 atoms): 24 to 34 s each on 16 vCPUs (AMD EPYC).", "RPBE single point on a slab, with a search for lower electronic states, 2 runs (64 to 68 atoms): 18 to 29 s each on 16 vCPUs (AMD EPYC, Intel Xeon).", "rev-vdW-DF2 force constants of an adsorbate by finite differences in the DFT code (68 atoms): 528 s on 16 vCPUs (Intel Xeon)."]}